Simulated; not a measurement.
{"formula": "MoBr3", "space_group": "Pmmn", "property": "relaxed structure and ground state", "method": {"name": "r²SCAN+D3", "program": "dft", "in_general": "The crystal is relaxed with density functional theory in a plane-wave PAW code, using r²SCAN+D3, with spin. That is r²SCAN, a meta-GGA functional, with the D3(BJ) correction for dispersion forces. DFT starts from a learned potential's guess (PET-MAD or PET-OMat) where that lies near the starting structure, and from the starting structure too where the guess goes far. A few collinear magnetic orders are tried wherever a moment survives, and the relaxation keeps the starting symmetry unless such an order lowers it. All this is at 0 K, for perfectly ordered crystals, without zero-point energy, spin–orbit coupling or a Hubbard U. D3 adds an attraction between pairs of atoms, whose strength goes by their elements and their numbers of neighbours. It is used with Becke–Johnson damping and without its three-body term. D4 has one, but its pair terms differ too, since they depend on charges and have other fitted numbers. In the binding between layers, chains or molecules, that difference outweighed the triples in about half of 38 crystals that we compared. For some elements the pairs' strength can change abruptly with the number of neighbours, which put steps of up to 75 meV per atom in the energies of their measured crystals as we scaled the cells. Such steps turned up with Cr, Mn, Fe, Co, Ni, Ge, Mo, Tc, Ru, Pd, In, Sn, W, Re, Tl and Pb, though seldom with some of them."}, "notes": ["The dispersion term of r²SCAN+D3 can change abruptly with an atom's number of neighbours. As we scaled measured crystals' cells, this put steps of up to 13 meV per atom in the energies of some with Mo. We didn't check this crystal or its elements' references for such a step. One could make its cell and energy wrong."], "structure": {"origin_choice": 2, "cell": {"a": 6.139, "b": 11.447, "c": 6.61}, "sites": [["Mo", "4f", 0.0148, 0.25, 0.2456], ["Br", "2a", 0.25, 0.25, 0.9231], ["Br", "2b", 0.25, 0.75, 0.4455], ["Br", "4e", 0.25, 0.0886, 0.4069], ["Br", "4e", 0.25, 0.5956, 0.9087]], "relaxed_in": "r²SCAN+D3", "starting_structure": "a measured one from the Crystallography Open Database", "before_relaxation": {"space_group": "Pmmn", "origin_choice": 2, "cell": {"a": 6.077, "b": 11.442, "c": 6.605}, "sites": [["Mo", "4f", 0.0135, 0.25, 0.2461], ["Br", "2a", 0.25, 0.25, 0.9273], ["Br", "2b", 0.25, 0.75, 0.4427], ["Br", "4e", 0.25, 0.0896, 0.4069], ["Br", "4e", 0.25, 0.5955, 0.9082]]}}, "values": {"volume_Å3_per_atom": 29.03, "density_g_per_cm3": 4.8, "formation_energy_eV_per_atom": -0.764, "band_gap_eV": 1.95, "least_direct_gap_eV": 1.95, "magnetic_order": "antiferromagnetic", "net_spin_moment_μB_per_formula_unit": 0.0, "largest_atomic_spin_moment_μB": 1.88}, "measured": ["Measured at 298 K: a = 6.077 Å, b = 11.442 Å and c = 6.605 Å (Merlino et al., Chemistry of Materials, 2004; COD 4000455). The relaxed volume is 1.1% larger. In the measured cell, the relaxed fractional coordinates put every atom within 0.03 Å of its measured place."], "notes_on_the_results": {"notes": ["Relaxed MoBr₃: space group Pmmn, 16 atoms in the primitive cell, 29.03 Å³ per atom, 4.80 g/cm³", "Neighbours: Mo has 6 Br (1 at 2.57, 2 at 2.58 and 3 at 2.61 Å) and 2 Mo at 2.89 and 3.25 Å [MoBr₆ octahedron, angles 85 to 92°]. Br1 has 2 Mo at 2.57 Å (68° apart). Br2 has 2 Mo at 2.61 Å (77° apart). Br3 has 2 Mo at 2.58 Å (68° apart). Br4 has 2 Mo at 2.61 Å (77° apart).", "The strongest bonds, judged by their lengths, form chains, and the shortest contact between those is Br–Br at 3.88 Å.", "DFT ends in this structure both from the starting structure and from a learned potential's guess.", "Formation energy: −0.764 eV per atom, from bcc Mo (space group Im-3m) and solid Br₂ (space group Cmce).", "Magnetism: antiferromagnetic, with no net moment. Spins are opposed in all of the Mo–Mo pairs at 2.89 Å and in all at 3.25 Å. The spins form alternating (110) layers, 2.5 to 2.9 Å apart. The moments within atomic spheres, whose radii are about 0.4 of each atom's shortest bond and so grow with it, are Mo ±1.88 μB.", "This is the lowest state found from 18 collinear starts. On the structure relaxed from parallel spins, rougher runs with fewer k-points give the states these energies in meV per Mo, by the share of Mo–Mo pairs that are opposed: all at 2.76 Å, none at 6.58 Å, all at 6.62 Å and all at 6.66 Å, −110; all at 2.76 Å, half at 6.58 Å, all at 6.62 Å and half at 6.66 Å, −109; this order (all at 2.76 Å, all at 6.58 Å, none at 6.62 Å and all at 6.66 Å), −109; all at 2.76 Å, all at 6.58 Å, all at 6.62 Å and none at 6.66 Å, −109; parallel (1.4 μB on Mo), 0. With each relaxed and with the full k-points, this state lies 120 meV per Mo below parallel spins. The list leaves out further states, from −109 up.", "Band gap (r²SCAN+D3): 1.95 eV, direct, at the zone-boundary point k = (0.5, 0.5, 0). Here k is in the reciprocal axes of the conventional cell."]}, "run_times": {"this_calculation": ["r²SCAN+D3 single point, 21 runs (16 atoms): from 8 s (32 k-points, light settings) to 28 s (48 k-points, spin-polarised, light settings) on 4 vCPUs (AMD EPYC), summing to 5.9 min.", "r²SCAN+D3 single point, 37 runs (spin-polarised): from 6 s (16 atoms, 64 k-points, light settings) to 34 s (32 atoms, 16 k-points, light settings) on 16 vCPUs, summing to 8.7 min.", "r²SCAN+D3 relaxation, 23 runs: from 9 s (16 atoms, 48 k-points, 7 steps) to 62 s (32 atoms, 12 k-points, spin-polarised, 12 steps) on 16 vCPUs, summing to 9.1 min.", "r²SCAN+D3 single point (16 atoms, 36 k-points, spin-polarised, light settings): 44 s on 4 vCPUs (AMD EPYC).", "r²SCAN+D3 single point with band energies, 3 runs (16 atoms, 96 k-points, spin-polarised): from 24 s (bands at 30 k-points) to 33 s (bands at 58 k-points) on 16 vCPUs, summing to 88 s.", "s-dftd3, D3 dispersion energies at several volumes (16 atoms): 1 s on 4 vCPUs (Intel Xeon).", "Together these used 5.6 vCPU-hours."]}}